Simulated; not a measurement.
{"series": "CHC(C)CHCHC*, on the clean faces of conductors", "what_changes": "the face", "about": "These values are gathered from the members' own records, and the series may have further members that aren't given here. A pair of members is compared in the methods that have both. The methods disagree on it if two put it in opposite orders, each by more than any stated margin, and it's otherwise too close to tell if one is within that margin. Signs are counted likewise. A percentage is null where the mean size is within the margin. Agreement between methods doesn't show that they're right.", "quantities": [{"quantity": "the energy of 6 CH4(g) → CHC(C)CHCHC* + 10.5 H2(g), in eV", "methods_and_checks": ["Plane-wave PAW DFT. rev-vdW-DF2 made the structures and vibrations, from starts that learned potentials proposed, and r²SCAN+rVV10, optB88-vdW and RPBE are single points on those structures. optB88-vdW is close kin to rev-vdW-DF2, so their agreement shows little, and RPBE has no dispersion, so it binds large fragments too weakly. A star marks what is adsorbed. Each fragment is alone in its cell on a clean face, where a film that grows is crowded and rough. Energies are electronic, with no zero-point energy unless they say so. Against 9 binding energies of H, O and small molecules on Ru, Rh and Ir, derived from measurements, the mean absolute error was 0.33 eV (29% of the mean size) in rev-vdW-DF2, 0.49 (43%) in r²SCAN+rVV10, 0.33 (29%) in optB88-vdW and 0.29 (25%) in RPBE. In rev-vdW-DF2, all of them were too strong. RPBE's error is mostly that of NH₃ and two alkanes, which it binds too weakly or not at all. In rev-vdW-DF2, 7 differences between them of over 0.2 eV (0.61 on average) were 25% off, and 100% had the right sign. So rev-vdW-DF2 missed our pass mark (0.2 eV and 25%, with differences under 50% off and 85% right in sign). Trends between faces are barely tested. No measured case had a halogen, a precursor or a large ligand, or was on Mo or a compound."], "members": [{"member": "NiSi₂(111)", "note": "It moves an atom of the slab by 0.88 Å, so it doesn't simply lie on the face as that was cut.", "rev-vdW-DF2": 8.89, "r²SCAN+rVV10": 9.95, "optB88-vdW": 8.75, "RPBE": 10.7}, {"member": "Ni₂Al₃(10-11)", "rev-vdW-DF2": 7.14, "r²SCAN+rVV10": 7.9, "optB88-vdW": 6.93, "RPBE": 8.72}], "agreement": {"margin": 0.05, "all methods but RPBE": {"on_each_member's_sign": {"agree": 2, "disagree": 0}, "on_each_pair's_order": {"agree": 1, "disagree": 0}}, "all methods": {"on_each_member's_sign": {"agree": 2, "disagree": 0}, "on_each_pair's_order": {"agree": 1, "disagree": 0}}, "r²SCAN+rVV10 against rev-vdW-DF2": {"on_each_member's_sign": {"agree": 2, "disagree": 0}, "on_each_pair's_order": {"agree": 1, "disagree": 0}, "mean_difference": 0.91, "mean_absolute_difference_as_percent_of_the_mean_size": 11.4, "mean_absolute_difference_in_changes_between_members_as_percent_of_their_mean_size": 17.1}, "optB88-vdW against rev-vdW-DF2": {"on_each_member's_sign": {"agree": 2, "disagree": 0}, "on_each_pair's_order": {"agree": 1, "disagree": 0}, "mean_difference": -0.175, "mean_absolute_difference_as_percent_of_the_mean_size": 2.2, "mean_absolute_difference_in_changes_between_members_as_percent_of_their_mean_size": 4.0}, "RPBE against rev-vdW-DF2": {"on_each_member's_sign": {"agree": 2, "disagree": 0}, "on_each_pair's_order": {"agree": 1, "disagree": 0}, "mean_difference": 1.69, "mean_absolute_difference_as_percent_of_the_mean_size": 21.1, "mean_absolute_difference_in_changes_between_members_as_percent_of_their_mean_size": 13.1}}}]}